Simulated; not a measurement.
{"formula": "C6H4O2NCl", "space_group": "P-1", "property": "Bader charges", "method": {"name": "r²SCAN+rVV10, with Bader's analysis of the density", "program": "our DFT code", "known_error": "In our tests on over 100 crystals, our DFT code's and VASP's mean charges of an element differed by 0.01 e in the median, and by about 0.3 e at most, in perchlorates, where our DFT code's match a calculation with all the electrons."}, "notes": ["Sites are numbered by element in the order of the structure's list, and are given only where an element's atoms differ by 0.05 e or more.", "A Bader charge is not an oxidation state: in a salt it's usually smaller, and in an alloy it also counts how the atoms share the space.", "Our own script averages the atoms' charges, and gives any maximum of the density on a bond between two like atoms of a non-metal or metalloid to those atoms.", "The remaining notes are on the crystal's structure and ground state.", "In a crystal of molecules, the gap in r²SCAN+rVV10 was typically 35 to 45% narrower than by G₀W₀ in our tests."], "structure": {"cell": {"a": 3.675, "b": 5.708, "c": 14.505, "alpha": 88.98, "beta": 91.83, "gamma": 102.46}, "sites": [["C", "2i", 0.0531, 0.3194, 0.3955], ["C", "2i", 0.0787, 0.1802, 0.3122], ["C", "2i", 0.104, 0.918, 0.1612], ["C", "2i", 0.0988, 0.0608, 0.694], ["C", "2i", 0.2783, 0.2904, 0.2371], ["C", "2i", 0.2905, 0.1574, 0.1589], ["H", "2i", 0.1946, 0.6842, 0.4903], ["H", "2i", 0.259, 0.1532, 0.6377], ["H", "2i", 0.4242, 0.4768, 0.24], ["H", "2i", 0.44, 0.2343, 0.0988], ["O", "2i", 0.1823, 0.7931, 0.5441], ["O", "2i", 0.2385, 0.5255, 0.4057], ["N", "2i", 0.0852, 0.1912, 0.7687], ["Cl", "2i", 0.1189, 0.7414, 0.0654]], "relaxed_in": "r²SCAN+rVV10", "starting_structure": "a measured one from the Crystallography Open Database"}, "values": {"mean_charges_e": {"C": 0.49, "H": 0.26, "O": -1.24, "N": -1.29, "Cl": -0.23}, "charges_of_unlike_sites_e": {"C1": 1.67, "C2": -0.01, "C3": 0.7, "C4": 0.58, "C5": -0.02, "C6": 0.03, "H1": 0.66, "H2": 0.12, "H3": 0.15, "H4": 0.1}, "mean_basin_volumes_Å3": {"C": 8.8, "H": 4.6, "O": 16.6, "N": 15.0, "Cl": 29.3}}, "ground_state": {"method": "r²SCAN+rVV10", "program": "our DFT code", "energy_above_hull_meV_per_atom": 268, "magnetic_order": "none"}, "run_times": {"this_property": ["Our DFT code, r²SCAN+rVV10 single point with Bader charges (28 atoms, 144 k-points): 23 s on 16 vCPUs (AMD EPYC)."]}}